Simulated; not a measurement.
{"formula": "Sr3B6O11(OH)2", "space_group": "P-1", "property": "elastic stiffness", "method": {"name": "r²SCAN, from the stresses under strains of about 1% with the atoms relaxed, at 0 K", "program": "dft", "known_error": "In our tests of r²SCAN on semiconductors and insulators without moments, the bulk modulus was typically 6% from the measured one (167 crystals), and the shear modulus 4%, mostly too high (57)."}, "notes": ["The constants are the independent ones, in Voigt's notation, with x along a and y in the plane of a and b.", "The first three moduli are a polycrystal's, as Hill's means of Reuss's and Voigt's bounds, and they give the sound speeds and the Debye temperature. The hydrostatic bulk modulus is a single crystal's, in the limit of zero pressure. The minimum conductivity is Cahill's estimate of what vibrations alone would carry in the same solid fully disordered, at high temperature, and isn't the crystal's.", "An elastically stable crystal can still have unstable vibrations.", "The remaining notes are on the crystal's structure and ground state.", "The gap in r²SCAN is typically 20 to 30% too narrow, by our tests."], "structure": {"cell": {"a": 6.623, "b": 6.671, "c": 11.392, "alpha": 91.07, "beta": 94.46, "gamma": 93.24}, "sites": [["Sr", "2i", 0.0679, 0.3781, 0.2648], ["Sr", "2i", 0.3214, 0.2367, 0.9724], ["Sr", "2i", 0.3753, 0.7267, 0.4784], ["H", "2i", 0.2536, 0.6574, 0.9048], ["H", "2i", 0.486, 0.3577, 0.7454], ["B", "2i", 0.0531, 0.8541, 0.2766], ["B", "2i", 0.1158, 0.7795, 0.0652], ["B", "2i", 0.1767, 0.2361, 0.5596], ["B", "2i", 0.2646, 0.966, 0.7021], ["B", "2i", 0.3813, 0.979, 0.2016], ["B", "2i", 0.4595, 0.6613, 0.7719], ["O", "2i", 0.0121, 0.2752, 0.6253], ["O", "2i", 0.0114, 0.7287, 0.1639], ["O", "2i", 0.0346, 0.7247, 0.9575], ["O", "2i", 0.0584, 0.97, 0.7313], ["O", "2i", 0.2418, 0.3621, 0.4785], ["O", "2i", 0.2693, 0.8974, 0.2954], ["O", "2i", 0.2835, 0.0628, 0.5835], ["O", "2i", 0.3004, 0.8913, 0.0827], ["O", "2i", 0.3096, 0.7514, 0.6915], ["O", "2i", 0.3673, 0.1988, 0.1952], ["O", "2i", 0.3726, 0.5858, 0.8818], ["O", "2i", 0.4075, 0.0739, 0.7874], ["O", "2i", 0.4597, 0.5171, 0.2851]], "relaxed_in": "r²SCAN", "starting_structure": "a measured one from the Crystallography Open Database"}, "values": {"bulk_modulus_GPa": 90.4, "shear_modulus_GPa": 43.9, "young_modulus_GPa": 113, "poisson_ratio": 0.29, "elastically_stable": true, "elastic_constants_GPa": {"C11": 173, "C12": 63.4, "C13": 59.0, "C22": 152, "C23": 54.6, "C33": 157, "C44": 45.8, "C55": 52.7, "C66": 31.8, "C14": 3.3, "C15": -9.0, "C16": -5.4, "C24": -16.7, "C25": 4.8, "C26": -13.3, "C34": -7.6, "C35": -18.4, "C36": -3.6, "C45": 2.4, "C46": 4.4, "C56": -7.2}, "density_g_per_cm3": 3.57, "hydrostatic_bulk_modulus_GPa": 88.0, "bulk_modulus_bounds_GPa": [88.0, 92.8], "shear_modulus_bounds_GPa": [41.5, 46.4], "universal_anisotropy_index": 0.64, "bulk_over_shear_modulus": 2.06, "young_moduli_along_x_y_z_GPa": [133, 110, 122], "linear_compressibilities_along_x_y_z_per_TPa": [2.98, 4.21, 4.16], "longitudinal_sound_speed_km_per_s": 6.46, "transverse_sound_speed_km_per_s": 3.51, "mean_sound_speed_km_per_s": 3.92, "debye_temperature_K": 534, "minimum_lattice_thermal_conductivity_W_per_m_K": 1.6}, "ground_state": {"method": "r²SCAN", "program": "dft", "energy_above_hull_meV_per_atom": 0, "magnetic_order": "none"}, "run_times": {"this_property": ["r²SCAN relaxation in a fixed cell for the elastic constants, 13 runs (48 atoms, 50 k-points): from 36 s (4 steps) to 66 s (6 steps) on 16 vCPUs (AMD EPYC), summing to 12 min."]}}